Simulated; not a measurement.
{"formula": "ZrCd3", "space_group": "Pm-3m", "property": "plasma frequency and Fermi velocity", "method": {"name": "r²SCAN", "program": "The DFT code and BoltzTraP2 26.3.1", "known_error": "In our tests on 28 metals, its plasma frequencies missed the measured ones by 13% in the median and were mostly too high, most of all in the magnets Fe and FeSn, at 1.7 and 2.6 times the measured."}, "notes": ["BoltzTraP2 interpolated the bands from 1992 irreducible k-points. The sums over the Fermi surface are at 300 K, without spin–orbit coupling. The plasma frequency is Drude's, unscreened. All electrons are taken to have one mean free path λ, which isn't calculated. Correlations that make electrons heavier are left out.", "These are the figures of the magnetic order that is given, and can change much with that order."], "caution": "The crystal's structure or ground state is in some doubt; see the notes after the results.", "values": {"plasma_frequency_eV": 3.52, "rms_fermi_velocity_1e5_m_per_s": 3.54, "resistivity_times_mean_free_path_1e-16_ohm_m2": 16.2}, "structure": {"cell": {"a": 4.388}, "sites": [["Zr", "1a", 0, 0, 0], ["Cd", "3c", 0, 0.5, 0.5]], "relaxed_in": "r²SCAN", "starting_structure": "a measured one from the Crystallography Open Database"}, "ground_state": {"method": "r²SCAN", "program": "dft", "energy_above_hull_meV_per_atom": 0, "magnetic_order": "antiferromagnetic", "kind_of_order_is_decided_in_this_method": false}, "notes_on_the_results": {"notes": ["On their own k-mesh, these sums have 0.80 states per eV and atom at the Fermi level.", "The remaining notes are on the crystal's structure and ground state.", "The crystal's relaxation began in space group P4/mmm with 4 atoms in the primitive cell, and ended within 0.03 Å of the higher symmetry of space group Pm-3m.", "The magnetic order is undecided, since the lowest states are too close to rank with confidence. Only some starts reach its moments, and DFT often gives such a metal moments that the real one lacks, so this one's may not be real."]}, "run_times": {"this_property": ["r²SCAN single point with band energies, 10 runs (8 atoms, 11×11×11 k-mesh, spin-polarised): from 14 s (bands at 50 k-points) to 51 s (bands at 996 k-points) on 16 vCPUs, summing to 5.7 min.", "BoltzTraP2, band interpolation and Boltzmann transport, 5 runs (8 atoms, 12 bands): from 8 s (50 irreducible k-points) to 40 s (1,992 irreducible k-points) on 4 vCPUs (Intel Xeon), summing to 92 s.", "Together these used 97 vCPU-minutes."]}}